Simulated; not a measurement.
{"formula": "RbPbGaF6", "space_group": "P312", "property": "orbital make-up of the electronic states", "method": {"name": "r²SCAN, with Löwdin's projections of the states", "program": "our DFT code", "known_error": "In our tests on 61 crystals, our DFT code and VASP agreed within 0.05 eV on a centre and 1 point on a share nine times in ten, but another choice of orbitals often changes a share by 10 to 60% of itself, and typically moves a centre by 0.1 eV, or by 0.3 for an early metal's d and 0.7 for a metal's p."}, "notes": ["Our DFT code projects the states on free atoms' orbitals, made orthogonal by Löwdin's method, and our own script averages over energy, so counts and shares are approximate.", "A shell's centre is the mean energy of the middle 80% of its filled states, over all its element's atoms, and its marks are the means around their 10% and 90% points. Its count includes its share of the bonds, so a formally empty shell has one too.", "What a shell has below the lowest energy that is counted, as in the 2s bands of N, O and F, is left out, so its count can be short.", "Energies are from the valence-band top, and states are counted down to −12 eV, or −17 for Rb 4p, Pb 6s and Ga 4s. A shell may have gaps between its marks, so its centre is a mean and needn't be a level. Weight in a distant band can pull a mark far out, and the centre too.", "The shares of the highest filled and the lowest empty state are means over any states that are degenerate with them. Those within 0.3 eV can differ, since a flatter band nearby can outweigh that state.", "The rest of the states lies in shells that aren't named, such as most elements' outer s, or in no orbital, as between the atoms. Most metals' empty p shells aren't projected on, so their neighbours' counts and shares take in part of that weight.", "These states are calculated without spin–orbit coupling, which would split Pb 6p and Rb 4p.", "The remaining notes are on the crystal's structure and ground state.", "Without spin–orbit coupling, the gap in r²SCAN of a halide of Tl or Pb is typically about 10% too narrow.", "With spin–orbit coupling a gap in r²SCAN is usually too narrow, so it needn't be nearer the real one than the gap without."], "values": {"filled_shells": {"Rb 4p": {"electrons_per_atom": 6.0, "centre_eV": -7.79, "lower_mark_eV": -7.8, "upper_mark_eV": -7.7}, "Pb 6s": {"electrons_per_atom": 1.9, "centre_eV": -4.27, "lower_mark_eV": -6.3, "upper_mark_eV": -0.1}, "Pb 6p": {"electrons_per_atom": 0.6, "centre_eV": -3.07, "lower_mark_eV": -3.9, "upper_mark_eV": -2.2}, "Ga 4s": {"electrons_per_atom": 0.4, "centre_eV": -5.56, "lower_mark_eV": -6.3, "upper_mark_eV": -5.3}, "Ga 4p": {"electrons_per_atom": 0.6, "centre_eV": -3.85, "lower_mark_eV": -4.5, "upper_mark_eV": -3.2}, "F 2p": {"electrons_per_atom": 5.6, "centre_eV": -2.43, "lower_mark_eV": -4.4, "upper_mark_eV": -1.4}}, "shares_within_0.3_eV_of_the_valence_band_top_percent": {"F 2p": 65, "Pb 6s": 32, "the rest": 2}, "shares_within_0.3_eV_of_the_conduction_band_bottom_percent": {"Pb 6p": 72, "F 2p": 8, "Ga 4p": 3, "the rest": 16}, "shares_of_the_highest_filled_state_percent": {"F 2p": 66, "Pb 6s": 33, "the rest": 1}, "shares_of_the_lowest_empty_state_percent": {"Pb 6p": 68, "F 2p": 8, "Ga 4p": 4, "the rest": 19}}, "structure": {"cell": {"a": 5.967, "c": 5.616}, "sites": [["Rb", "1a", 0, 0, 0], ["Pb", "1d", "1/3", "2/3", 0.5], ["Ga", "1f", "2/3", "1/3", 0.5], ["F", "6l", 0.4083, 0.0662, 0.6926]], "relaxed_in": "r²SCAN", "starting_structure": "a calculated one from the Alexandria database"}, "ground_state": {"method": "r²SCAN", "program": "our DFT code", "energy_above_hull_meV_per_atom": 59, "magnetic_order": "none"}, "notes_on_the_results": {"notes": ["The highest energy at which Rb 4p holds most of the states is −7.76 eV, and the next band begins 1.25 eV above that."]}, "run_times": {"this_property": ["Our DFT code, r²SCAN single point with density of states (9 atoms, 5×5×5 k-mesh, 1,210-point k-mesh for the density of states): 24 s on 16 vCPUs (Intel Xeon)."]}}